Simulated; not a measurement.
{"series": "Core levels after adsorption of Ti(OMe)4 on the metals, nitrides and oxides that meet in selective deposition", "what_changes": "the surface", "about": "These values are gathered from the members' own records, and the series may have further members that aren't given here. A pair of members is compared in the methods that have both. The methods disagree on it if two put it in opposite orders, each by more than any stated margin, and it's otherwise too close to tell if one is within that margin. Signs are counted likewise. A percentage is null where the mean size is within the margin. Agreement between methods doesn't show that they're right.", "quantities": [{"quantity": "Ti 2p3/2 binding energy from the Fermi level, in eV", "methods_and_checks": ["Plane-wave PAW DFT in VASP 6.6.1, as the difference of total energies with and without a core hole, corrected on a surface for the hole's periodic images. Each functional takes the same structure, which r²SCAN+rVV10 in our DFT code relaxed, mostly from a learned potential's proposal. Each element's binding energies are tied to one measured line, so the functionals' agreement on their size shows little, and it's their changes between members that test them. The runs have a frozen core, and on our test molecules r²SCAN's 2p shifts of Al, Si, P and S were on average 6 to 7% larger than all-electron PySCF's, by up to 0.6 eV, and some metals' were off by as large a share or more. A small shift whose initial- and final-state parts nearly cancel can be off by a larger one. A member with unlike atoms of an element gives the sort that its note names. Unless the quantity names an element, that atom can be of another element from one member to the next, as the one that binds comes first. Outside metals each face has its own zero, its vacuum level, so a change of binding energy between faces includes that of their potentials, and spectra wouldn't show it as it stands. Members can differ in their site and coverage, and their own records have the known errors."], "members": [{"member": "bare Cu(111)", "note": "2p3/2 of Ti in Ti(OMe)4, bonded to 4 O, and to Cu of the surface; its own record has a doubt; its sort is unchecked against measurements. The runs have no spin, and for such a Ti cases with and without spin compare poorly.", "RPBE": 456.1, "PBEsol": 456.05}, {"member": "bare Mo(110)", "note": "2p3/2 of Ti in Ti(OMe)4, bonded to 4 O, and to 2 Mo of the surface; its own record has a doubt; its sort is unchecked against measurements. The runs have no spin, and for such a Ti cases with and without spin compare poorly.", "RPBE": 454.57, "PBEsol": 454.56}]}, {"quantity": "shift from free Ti(OMe)4's Ti bonded to 4 O, in eV", "methods_and_checks": ["Plane-wave PAW DFT in VASP 6.6.1, as the difference of total energies with and without a core hole, corrected on a surface for the hole's periodic images. Each functional takes the same structure, which r²SCAN+rVV10 in our DFT code relaxed, mostly from a learned potential's proposal. Each element's binding energies are tied to one measured line, so the functionals' agreement on their size shows little, and it's their changes between members that test them. The runs have a frozen core, and on our test molecules r²SCAN's 2p shifts of Al, Si, P and S were on average 6 to 7% larger than all-electron PySCF's, by up to 0.6 eV, and some metals' were off by as large a share or more. A small shift whose initial- and final-state parts nearly cancel can be off by a larger one. A member with unlike atoms of an element gives the sort that its note names. Unless the quantity names an element, that atom can be of another element from one member to the next, as the one that binds comes first. Outside metals each face has its own zero, its vacuum level, so a change of binding energy between faces includes that of their potentials, and spectra wouldn't show it as it stands. Members can differ in their site and coverage, and their own records have the known errors."], "members": [{"member": "bare Cu(111)", "note": "2p3/2 of Ti in Ti(OMe)4, bonded to 4 O, and to Cu of the surface; counted from free Ti(OMe)4's Ti bonded to 4 O; its own record has a doubt; its sort is unchecked against measurements. The runs have no spin, and for such a Ti cases with and without spin compare poorly.", "RPBE": -1.66, "PBEsol": -1.34}, {"member": "bare Mo(110)", "note": "2p3/2 of Ti in Ti(OMe)4, bonded to 4 O, and to 2 Mo of the surface; counted from free Ti(OMe)4's Ti bonded to 4 O; its own record has a doubt; its sort is unchecked against measurements. The runs have no spin, and for such a Ti cases with and without spin compare poorly.", "RPBE": -3.35, "PBEsol": -3.01}, {"member": "β-Si₃N₄(0001) with 6.0 NH₂ and 6.0 NH per nm²", "note": "2p3/2 of Ti in Ti(OMe)4, bonded to 4 O, and to N of the surface; counted from free Ti(OMe)4's Ti bonded to 4 O; its own record has a doubt; its sort is unchecked against measurements. Its energy was slow to settle, probably as electrons drifted into a level that the hole pulls down, so every functional's value may include some or all of that transfer. Its values, but for PBEsol's, are from a second start, which stops sooner, with less transfer of electrons, and where a transfer is real the first may be the better.", "HSE06": -1.3, "PBEsol": -1.35}, {"member": "hydroxylated α-Al₂O₃(0001), with 15.3 bridging OH per nm²", "note": "2p3/2 of Ti in Ti(OMe)4, bonded to 4 O, and to O of the surface; counted from free Ti(OMe)4's Ti bonded to 4 O; its own record has a doubt; its sort is unchecked against measurements. Its energy was slow to settle, probably as electrons drifted into a level that the hole pulls down, so every functional's value may include some or all of that transfer. Its values, but for PBEsol's, are from a second start, which stops sooner, with less transfer of electrons, and where a transfer is real the first may be the better.", "HSE06": -0.5, "PBEsol": -0.63}, {"member": "hydroxylated monoclinic HfO₂(-111), with 2.3 terminal OH and 2.3 bridging OH per nm²", "note": "2p3/2 of Ti in Ti(OMe)4, bonded to 4 O, and to O of the surface; counted from free Ti(OMe)4's Ti bonded to 4 O; its own record has a doubt; its sort is unchecked against measurements. Its energy was slow to settle, probably as electrons drifted into a level that the hole pulls down, so every functional's value may include some or all of that transfer.", "HSE06": 0.74, "PBEsol": 0.52}, {"member": "amorphous SiO₂ with 4.1 OH per nm²", "note": "2p3/2 of Ti in Ti(OMe)4, bonded to 4 O, and to O of the surface; counted from free Ti(OMe)4's Ti bonded to 4 O; its sort is unchecked against measurements", "r²SCAN": 0.65, "HSE06": 0.67, "PBEsol": 0.59}]}, {"quantity": "O 1s binding energy from the Fermi level, in eV", "methods_and_checks": ["Plane-wave PAW DFT in VASP 6.6.1, as the difference of total energies with and without a core hole, corrected on a surface for the hole's periodic images. Each functional takes the same structure, which r²SCAN+rVV10 in our DFT code relaxed, mostly from a learned potential's proposal. Each element's binding energies are tied to one measured line, so the functionals' agreement on their size shows little, and it's their changes between members that test them. The runs have a frozen core, and on our test molecules r²SCAN's 2p shifts of Al, Si, P and S were on average 6 to 7% larger than all-electron PySCF's, by up to 0.6 eV, and some metals' were off by as large a share or more. A small shift whose initial- and final-state parts nearly cancel can be off by a larger one. A member with unlike atoms of an element gives the sort that its note names. Unless the quantity names an element, that atom can be of another element from one member to the next, as the one that binds comes first. Outside metals each face has its own zero, its vacuum level, so a change of binding energy between faces includes that of their potentials, and spectra wouldn't show it as it stands. Members can differ in their site and coverage, and their own records have the known errors."], "members": [{"member": "bare Cu(111)", "note": "1s of O in Ti(OMe)4, bonded to C and Ti, and to Cu of the surface; its sort is unchecked against measurements", "r²SCAN": 531.63, "RPBE": 531.58, "PBEsol": 531.69}, {"member": "bare Mo(110)", "note": "1s of O in Ti(OMe)4, bonded to C and Ti, and to Mo of the surface; its sort is unchecked against measurements", "r²SCAN": 531.55, "RPBE": 531.51, "PBEsol": 531.67}], "agreement": {"margin": 0.1, "all methods": {"on_each_member's_sign": {"agree": 2, "disagree": 0}, "on_each_pair's_order": {"agree": 0, "disagree": 0, "too_close_to_tell": 1}}, "RPBE against r²SCAN": {"on_each_member's_sign": {"agree": 2, "disagree": 0}, "on_each_pair's_order": {"agree": 0, "disagree": 0, "too_close_to_tell": 1}, "mean_difference": -0.045, "mean_absolute_difference_as_percent_of_the_mean_size": 0.0, "mean_absolute_difference_in_changes_between_members_as_percent_of_their_mean_size": null}, "PBEsol against r²SCAN": {"on_each_member's_sign": {"agree": 2, "disagree": 0}, "on_each_pair's_order": {"agree": 0, "disagree": 0, "too_close_to_tell": 1}, "mean_difference": 0.09, "mean_absolute_difference_as_percent_of_the_mean_size": 0.0, "mean_absolute_difference_in_changes_between_members_as_percent_of_their_mean_size": null}}}, {"quantity": "shift from free Ti(OMe)4's O bonded to C and Ti, in eV", "methods_and_checks": ["Plane-wave PAW DFT in VASP 6.6.1, as the difference of total energies with and without a core hole, corrected on a surface for the hole's periodic images. Each functional takes the same structure, which r²SCAN+rVV10 in our DFT code relaxed, mostly from a learned potential's proposal. Each element's binding energies are tied to one measured line, so the functionals' agreement on their size shows little, and it's their changes between members that test them. The runs have a frozen core, and on our test molecules r²SCAN's 2p shifts of Al, Si, P and S were on average 6 to 7% larger than all-electron PySCF's, by up to 0.6 eV, and some metals' were off by as large a share or more. A small shift whose initial- and final-state parts nearly cancel can be off by a larger one. A member with unlike atoms of an element gives the sort that its note names. Unless the quantity names an element, that atom can be of another element from one member to the next, as the one that binds comes first. Outside metals each face has its own zero, its vacuum level, so a change of binding energy between faces includes that of their potentials, and spectra wouldn't show it as it stands. Members can differ in their site and coverage, and their own records have the known errors."], "members": [{"member": "bare Cu(111)", "note": "1s of O in Ti(OMe)4, bonded to C and Ti, and to Cu of the surface; counted from free Ti(OMe)4's O bonded to C and Ti; its sort is unchecked against measurements", "r²SCAN": -0.42, "RPBE": -0.58, "PBEsol": -0.39}, {"member": "bare Mo(110)", "note": "1s of O in Ti(OMe)4, bonded to C and Ti, and to Mo of the surface; counted from free Ti(OMe)4's O bonded to C and Ti; its sort is unchecked against measurements", "r²SCAN": -0.72, "RPBE": -0.81, "PBEsol": -0.59}, {"member": "β-Si₃N₄(0001) with 6.0 NH₂ and 6.0 NH per nm²", "note": "1s of O in Ti(OMe)4, bonded to C and Ti; counted from free Ti(OMe)4's O bonded to C and Ti; its sort is unchecked against measurements", "r²SCAN": -1.65, "HSE06": -1.68, "PBEsol": -1.65}, {"member": "hydroxylated α-Al₂O₃(0001), with 15.3 bridging OH per nm²", "note": "1s of O in Ti(OMe)4, bonded to C and Ti; counted from free Ti(OMe)4's O bonded to C and Ti; its sort is unchecked against measurements", "r²SCAN": -0.83, "HSE06": -0.86, "PBEsol": -0.82}, {"member": "hydroxylated monoclinic HfO₂(-111), with 2.3 terminal OH and 2.3 bridging OH per nm²", "note": "1s of O in Ti(OMe)4, bonded to C and Ti, and to Hf of the surface; counted from free Ti(OMe)4's O bonded to C and Ti; its sort is unchecked against measurements", "r²SCAN": 0.49, "HSE06": 0.53, "PBEsol": 0.44}, {"member": "amorphous SiO₂ with 4.1 OH per nm²", "note": "1s of O in Ti(OMe)4, bonded to C and Ti, and to Si of the surface; counted from free Ti(OMe)4's O bonded to C and Ti; its sort is unchecked against measurements", "r²SCAN": 1.55, "HSE06": 1.58, "PBEsol": 1.5}], "agreement": {"margin": 0.1, "all methods": {"on_each_member's_sign": {"agree": 6, "disagree": 0}, "on_each_pair's_order": {"agree": 15, "disagree": 0}}, "PBEsol against r²SCAN": {"on_each_member's_sign": {"agree": 6, "disagree": 0}, "on_each_pair's_order": {"agree": 15, "disagree": 0}, "mean_difference": 0.0117, "mean_absolute_difference_as_percent_of_the_mean_size": 4.8, "mean_absolute_difference_in_changes_between_members_as_percent_of_their_mean_size": 5.7}, "HSE06 against r²SCAN": {"on_each_member's_sign": {"agree": 4, "disagree": 0}, "on_each_pair's_order": {"agree": 6, "disagree": 0}, "mean_difference": 0.0025, "mean_absolute_difference_as_percent_of_the_mean_size": 2.9, "mean_absolute_difference_in_changes_between_members_as_percent_of_their_mean_size": 2.5}, "RPBE against r²SCAN": {"on_each_member's_sign": {"agree": 2, "disagree": 0}, "on_each_pair's_order": {"agree": 1, "disagree": 0}, "mean_difference": -0.125, "mean_absolute_difference_as_percent_of_the_mean_size": 21.9, "mean_absolute_difference_in_changes_between_members_as_percent_of_their_mean_size": 23.3}}}, {"quantity": "C 1s binding energy from the Fermi level, in eV", "methods_and_checks": ["Plane-wave PAW DFT in VASP 6.6.1, as the difference of total energies with and without a core hole, corrected on a surface for the hole's periodic images. Each functional takes the same structure, which r²SCAN+rVV10 in our DFT code relaxed, mostly from a learned potential's proposal. Each element's binding energies are tied to one measured line, so the functionals' agreement on their size shows little, and it's their changes between members that test them. The runs have a frozen core, and on our test molecules r²SCAN's 2p shifts of Al, Si, P and S were on average 6 to 7% larger than all-electron PySCF's, by up to 0.6 eV, and some metals' were off by as large a share or more. A small shift whose initial- and final-state parts nearly cancel can be off by a larger one. A member with unlike atoms of an element gives the sort that its note names. Unless the quantity names an element, that atom can be of another element from one member to the next, as the one that binds comes first. Outside metals each face has its own zero, its vacuum level, so a change of binding energy between faces includes that of their potentials, and spectra wouldn't show it as it stands. Members can differ in their site and coverage, and their own records have the known errors."], "members": [{"member": "bare Cu(111)", "note": "1s of C in Ti(OMe)4, bonded to 3 H and O; its own record has a doubt; its sort is unchecked against measurements. With a hole in every cell the work function is under 2 eV, so the species probably draws too many electrons.", "r²SCAN": 286.91, "RPBE": 286.85, "PBEsol": 286.77}, {"member": "bare Mo(110)", "note": "1s of C in Ti(OMe)4, bonded to 3 H and O; its sort is unchecked against measurements", "r²SCAN": 286.27, "RPBE": 286.2, "PBEsol": 286.13}], "agreement": {"margin": 0.1, "all methods": {"on_each_member's_sign": {"agree": 2, "disagree": 0}, "on_each_pair's_order": {"agree": 1, "disagree": 0}}, "RPBE against r²SCAN": {"on_each_member's_sign": {"agree": 2, "disagree": 0}, "on_each_pair's_order": {"agree": 1, "disagree": 0}, "mean_difference": -0.065, "mean_absolute_difference_as_percent_of_the_mean_size": 0.0, "mean_absolute_difference_in_changes_between_members_as_percent_of_their_mean_size": 1.6}, "PBEsol against r²SCAN": {"on_each_member's_sign": {"agree": 2, "disagree": 0}, "on_each_pair's_order": {"agree": 1, "disagree": 0}, "mean_difference": -0.14, "mean_absolute_difference_as_percent_of_the_mean_size": 0.0, "mean_absolute_difference_in_changes_between_members_as_percent_of_their_mean_size": 0.0}}}, {"quantity": "shift from free Ti(OMe)4's C bonded to 3 H and O, in eV", "methods_and_checks": ["Plane-wave PAW DFT in VASP 6.6.1, as the difference of total energies with and without a core hole, corrected on a surface for the hole's periodic images. Each functional takes the same structure, which r²SCAN+rVV10 in our DFT code relaxed, mostly from a learned potential's proposal. Each element's binding energies are tied to one measured line, so the functionals' agreement on their size shows little, and it's their changes between members that test them. The runs have a frozen core, and on our test molecules r²SCAN's 2p shifts of Al, Si, P and S were on average 6 to 7% larger than all-electron PySCF's, by up to 0.6 eV, and some metals' were off by as large a share or more. A small shift whose initial- and final-state parts nearly cancel can be off by a larger one. A member with unlike atoms of an element gives the sort that its note names. Unless the quantity names an element, that atom can be of another element from one member to the next, as the one that binds comes first. Outside metals each face has its own zero, its vacuum level, so a change of binding energy between faces includes that of their potentials, and spectra wouldn't show it as it stands. Members can differ in their site and coverage, and their own records have the known errors."], "members": [{"member": "bare Cu(111)", "note": "1s of C in Ti(OMe)4, bonded to 3 H and O; counted from free Ti(OMe)4's C bonded to 3 H and O; its own record has a doubt; its sort is unchecked against measurements. With a hole in every cell the work function is under 2 eV, so the species probably draws too many electrons.", "r²SCAN": -0.19, "RPBE": -0.37, "PBEsol": -0.2}, {"member": "bare Mo(110)", "note": "1s of C in Ti(OMe)4, bonded to 3 H and O; counted from free Ti(OMe)4's C bonded to 3 H and O; its sort is unchecked against measurements", "r²SCAN": -1.04, "RPBE": -1.19, "PBEsol": -1.02}, {"member": "β-Si₃N₄(0001) with 6.0 NH₂ and 6.0 NH per nm²", "note": "1s of C in Ti(OMe)4, bonded to 3 H and O; counted from free Ti(OMe)4's C bonded to 3 H and O; its sort is unchecked against measurements", "HSE06": -1.33}, {"member": "hydroxylated α-Al₂O₃(0001), with 15.3 bridging OH per nm²", "note": "1s of C in Ti(OMe)4, bonded to 3 H and O; counted from free Ti(OMe)4's C bonded to 3 H and O; its sort is unchecked against measurements", "r²SCAN": -0.9, "HSE06": -0.92, "PBEsol": -0.92}, {"member": "hydroxylated monoclinic HfO₂(-111), with 2.3 terminal OH and 2.3 bridging OH per nm²", "note": "1s of C in Ti(OMe)4, bonded to 3 H and O; the mean of 3 at -0.12 and 1 at 0.70 in r²SCAN; counted from free Ti(OMe)4's C bonded to 3 H and O; its sort is unchecked against measurements", "r²SCAN": 0.08, "HSE06": 0.1, "PBEsol": 0.03}, {"member": "amorphous SiO₂ with 4.1 OH per nm²", "note": "1s of C in Ti(OMe)4, bonded to 3 H and O; counted from free Ti(OMe)4's C bonded to 3 H and O; its sort is unchecked against measurements", "r²SCAN": 0.16, "HSE06": 0.18, "PBEsol": 0.11}]}, {"quantity": "shift from the substrate's own line, of a surface atom that the species has changed, in eV", "methods_and_checks": ["Plane-wave PAW DFT in VASP 6.6.1, as the difference of total energies with and without a core hole, corrected on a surface for the hole's periodic images. Each functional takes the same structure, which r²SCAN+rVV10 in our DFT code relaxed, mostly from a learned potential's proposal. Each element's binding energies are tied to one measured line, so the functionals' agreement on their size shows little, and it's their changes between members that test them. The runs have a frozen core, and on our test molecules r²SCAN's 2p shifts of Al, Si, P and S were on average 6 to 7% larger than all-electron PySCF's, by up to 0.6 eV, and some metals' were off by as large a share or more. A small shift whose initial- and final-state parts nearly cancel can be off by a larger one. A member with unlike atoms of an element gives the sort that its note names. Unless the quantity names an element, that atom can be of another element from one member to the next, as the one that binds comes first. Outside metals each face has its own zero, its vacuum level, so a change of binding energy between faces includes that of their potentials, and spectra wouldn't show it as it stands. Members can differ in their site and coverage, and their own records have the known errors."], "members": [{"member": "bare Cu(111)", "note": "2p3/2 of surface Cu bonded to 9 Cu, and to O of the species; its sort is unchecked against measurements", "r²SCAN": -0.28, "RPBE": -0.28, "PBEsol": -0.28}, {"member": "bare Mo(110)", "note": "3d5/2 of surface Mo bonded to 10 Mo, and to O of the species; its sort is unchecked against measurements", "r²SCAN": 0.07, "RPBE": 0.03, "PBEsol": 0.05}, {"member": "β-Si₃N₄(0001) with 6.0 NH₂ and 6.0 NH per nm²", "note": "1s of surface N bonded to 2 H and Si, and to Ti of the species; its sort is unchecked against measurements", "r²SCAN": 1.92, "HSE06": 1.98, "PBEsol": 1.75}, {"member": "hydroxylated α-Al₂O₃(0001), with 15.3 bridging OH per nm²", "note": "1s of surface O bonded to H and 2 Al, and to Ti of the species; its sort is unchecked against measurements", "r²SCAN": 1.64, "HSE06": 1.7, "PBEsol": 1.49}, {"member": "hydroxylated monoclinic HfO₂(-111), with 2.3 terminal OH and 2.3 bridging OH per nm²", "note": "4f7/2 of surface Hf bonded to 6 O, and to O of the species; its sort is unchecked against measurements", "r²SCAN": 0.18, "HSE06": 0.21, "PBEsol": 0.16}, {"member": "amorphous SiO₂ with 4.1 OH per nm²", "note": "2p3/2 of surface Si bonded to 4 O, and to O of the species; its sort is unchecked against measurements", "r²SCAN": 0.19, "HSE06": 0.22, "PBEsol": 0.17}], "agreement": {"margin": 0.1, "all methods": {"on_each_member's_sign": {"agree": 5, "disagree": 0, "too_close_to_tell": 1}, "on_each_pair's_order": {"agree": 14, "disagree": 0, "too_close_to_tell": 1}}, "PBEsol against r²SCAN": {"on_each_member's_sign": {"agree": 5, "disagree": 0, "too_close_to_tell": 1}, "on_each_pair's_order": {"agree": 14, "disagree": 0, "too_close_to_tell": 1}, "mean_difference": -0.0633, "mean_absolute_difference_as_percent_of_the_mean_size": 8.9, "mean_absolute_difference_in_changes_between_members_as_percent_of_their_mean_size": 7.9}, "HSE06 against r²SCAN": {"on_each_member's_sign": {"agree": 4, "disagree": 0}, "on_each_pair's_order": {"agree": 5, "disagree": 0, "too_close_to_tell": 1}, "mean_difference": 0.045, "mean_absolute_difference_as_percent_of_the_mean_size": 4.6, "mean_absolute_difference_in_changes_between_members_as_percent_of_their_mean_size": 1.8}, "RPBE against r²SCAN": {"on_each_member's_sign": {"agree": 1, "disagree": 0, "too_close_to_tell": 1}, "on_each_pair's_order": {"agree": 1, "disagree": 0}, "mean_difference": -0.02, "mean_absolute_difference_as_percent_of_the_mean_size": 11.4, "mean_absolute_difference_in_changes_between_members_as_percent_of_their_mean_size": 11.4}}}, {"quantity": "Ti 2p3/2 binding energy from the clean face's vacuum level, in eV", "methods_and_checks": ["Plane-wave PAW DFT in VASP 6.6.1, as the difference of total energies with and without a core hole, corrected on a surface for the hole's periodic images. Each functional takes the same structure, which r²SCAN+rVV10 in our DFT code relaxed, mostly from a learned potential's proposal. Each element's binding energies are tied to one measured line, so the functionals' agreement on their size shows little, and it's their changes between members that test them. The runs have a frozen core, and on our test molecules r²SCAN's 2p shifts of Al, Si, P and S were on average 6 to 7% larger than all-electron PySCF's, by up to 0.6 eV, and some metals' were off by as large a share or more. A small shift whose initial- and final-state parts nearly cancel can be off by a larger one. A member with unlike atoms of an element gives the sort that its note names. Unless the quantity names an element, that atom can be of another element from one member to the next, as the one that binds comes first. Outside metals each face has its own zero, its vacuum level, so a change of binding energy between faces includes that of their potentials, and spectra wouldn't show it as it stands. Members can differ in their site and coverage, and their own records have the known errors."], "members": [{"member": "β-Si₃N₄(0001) with 6.0 NH₂ and 6.0 NH per nm²", "note": "2p3/2 of Ti in Ti(OMe)4, bonded to 4 O, and to N of the surface; its own record has a doubt; its sort is unchecked against measurements. Its energy was slow to settle, probably as electrons drifted into a level that the hole pulls down, so every functional's value may include some or all of that transfer. Its values, but for PBEsol's, are from a second start, which stops sooner, with less transfer of electrons, and where a transfer is real the first may be the better.", "HSE06": 461.53, "PBEsol": 460.96}, {"member": "hydroxylated α-Al₂O₃(0001), with 15.3 bridging OH per nm²", "note": "2p3/2 of Ti in Ti(OMe)4, bonded to 4 O, and to O of the surface; its own record has a doubt; its sort is unchecked against measurements. Its energy was slow to settle, probably as electrons drifted into a level that the hole pulls down, so every functional's value may include some or all of that transfer. Its values, but for PBEsol's, are from a second start, which stops sooner, with less transfer of electrons, and where a transfer is real the first may be the better.", "HSE06": 462.33, "PBEsol": 461.69}, {"member": "hydroxylated monoclinic HfO₂(-111), with 2.3 terminal OH and 2.3 bridging OH per nm²", "note": "2p3/2 of Ti in Ti(OMe)4, bonded to 4 O, and to O of the surface; its own record has a doubt; its sort is unchecked against measurements. Its energy was slow to settle, probably as electrons drifted into a level that the hole pulls down, so every functional's value may include some or all of that transfer.", "HSE06": 463.57, "PBEsol": 462.83}, {"member": "amorphous SiO₂ with 4.1 OH per nm²", "note": "2p3/2 of Ti in Ti(OMe)4, bonded to 4 O, and to O of the surface; its sort is unchecked against measurements", "r²SCAN": 463.3, "HSE06": 463.49, "PBEsol": 462.9}]}, {"quantity": "O 1s binding energy from the clean face's vacuum level, in eV", "methods_and_checks": ["Plane-wave PAW DFT in VASP 6.6.1, as the difference of total energies with and without a core hole, corrected on a surface for the hole's periodic images. Each functional takes the same structure, which r²SCAN+rVV10 in our DFT code relaxed, mostly from a learned potential's proposal. Each element's binding energies are tied to one measured line, so the functionals' agreement on their size shows little, and it's their changes between members that test them. The runs have a frozen core, and on our test molecules r²SCAN's 2p shifts of Al, Si, P and S were on average 6 to 7% larger than all-electron PySCF's, by up to 0.6 eV, and some metals' were off by as large a share or more. A small shift whose initial- and final-state parts nearly cancel can be off by a larger one. A member with unlike atoms of an element gives the sort that its note names. Unless the quantity names an element, that atom can be of another element from one member to the next, as the one that binds comes first. Outside metals each face has its own zero, its vacuum level, so a change of binding energy between faces includes that of their potentials, and spectra wouldn't show it as it stands. Members can differ in their site and coverage, and their own records have the known errors."], "members": [{"member": "β-Si₃N₄(0001) with 6.0 NH₂ and 6.0 NH per nm²", "note": "1s of O in Ti(OMe)4, bonded to C and Ti; its sort is unchecked against measurements", "r²SCAN": 535.25, "HSE06": 535.24, "PBEsol": 535.35}, {"member": "hydroxylated α-Al₂O₃(0001), with 15.3 bridging OH per nm²", "note": "1s of O in Ti(OMe)4, bonded to C and Ti; its sort is unchecked against measurements", "r²SCAN": 536.07, "HSE06": 536.06, "PBEsol": 536.17}, {"member": "hydroxylated monoclinic HfO₂(-111), with 2.3 terminal OH and 2.3 bridging OH per nm²", "note": "1s of O in Ti(OMe)4, bonded to C and Ti, and to Hf of the surface; its sort is unchecked against measurements", "r²SCAN": 537.39, "HSE06": 537.44, "PBEsol": 537.44}, {"member": "amorphous SiO₂ with 4.1 OH per nm²", "note": "1s of O in Ti(OMe)4, bonded to C and Ti, and to Si of the surface; its sort is unchecked against measurements", "r²SCAN": 538.45, "HSE06": 538.49, "PBEsol": 538.5}], "agreement": {"margin": 0.1, "all methods": {"on_each_member's_sign": {"agree": 4, "disagree": 0}, "on_each_pair's_order": {"agree": 6, "disagree": 0}}, "HSE06 against r²SCAN": {"on_each_member's_sign": {"agree": 4, "disagree": 0}, "on_each_pair's_order": {"agree": 6, "disagree": 0}, "mean_difference": 0.0175, "mean_absolute_difference_as_percent_of_the_mean_size": 0.0, "mean_absolute_difference_in_changes_between_members_as_percent_of_their_mean_size": 2.1}, "PBEsol against r²SCAN": {"on_each_member's_sign": {"agree": 4, "disagree": 0}, "on_each_pair's_order": {"agree": 6, "disagree": 0}, "mean_difference": 0.075, "mean_absolute_difference_as_percent_of_the_mean_size": 0.0, "mean_absolute_difference_in_changes_between_members_as_percent_of_their_mean_size": 1.8}}}, {"quantity": "C 1s binding energy from the clean face's vacuum level, in eV", "methods_and_checks": ["Plane-wave PAW DFT in VASP 6.6.1, as the difference of total energies with and without a core hole, corrected on a surface for the hole's periodic images. Each functional takes the same structure, which r²SCAN+rVV10 in our DFT code relaxed, mostly from a learned potential's proposal. Each element's binding energies are tied to one measured line, so the functionals' agreement on their size shows little, and it's their changes between members that test them. The runs have a frozen core, and on our test molecules r²SCAN's 2p shifts of Al, Si, P and S were on average 6 to 7% larger than all-electron PySCF's, by up to 0.6 eV, and some metals' were off by as large a share or more. A small shift whose initial- and final-state parts nearly cancel can be off by a larger one. A member with unlike atoms of an element gives the sort that its note names. Unless the quantity names an element, that atom can be of another element from one member to the next, as the one that binds comes first. Outside metals each face has its own zero, its vacuum level, so a change of binding energy between faces includes that of their potentials, and spectra wouldn't show it as it stands. Members can differ in their site and coverage, and their own records have the known errors."], "members": [{"member": "β-Si₃N₄(0001) with 6.0 NH₂ and 6.0 NH per nm²", "note": "1s of C in Ti(OMe)4, bonded to 3 H and O; its sort is unchecked against measurements", "r²SCAN": 290.64, "HSE06": 290.66, "PBEsol": 290.58}, {"member": "hydroxylated α-Al₂O₃(0001), with 15.3 bridging OH per nm²", "note": "1s of C in Ti(OMe)4, bonded to 3 H and O; its sort is unchecked against measurements", "r²SCAN": 291.05, "HSE06": 291.07, "PBEsol": 290.97}, {"member": "hydroxylated monoclinic HfO₂(-111), with 2.3 terminal OH and 2.3 bridging OH per nm²", "note": "1s of C in Ti(OMe)4, bonded to 3 H and O; the mean of 3 at 291.83 and 1 at 292.65 in r²SCAN; its sort is unchecked against measurements", "r²SCAN": 292.03, "HSE06": 292.1, "PBEsol": 291.93}, {"member": "amorphous SiO₂ with 4.1 OH per nm²", "note": "1s of C in Ti(OMe)4, bonded to 3 H and O; its sort is unchecked against measurements", "r²SCAN": 292.11, "HSE06": 292.17, "PBEsol": 292.0}], "agreement": {"margin": 0.1, "all methods": {"on_each_member's_sign": {"agree": 4, "disagree": 0}, "on_each_pair's_order": {"agree": 5, "disagree": 0, "too_close_to_tell": 1}}, "HSE06 against r²SCAN": {"on_each_member's_sign": {"agree": 4, "disagree": 0}, "on_each_pair's_order": {"agree": 5, "disagree": 0, "too_close_to_tell": 1}, "mean_difference": 0.0425, "mean_absolute_difference_as_percent_of_the_mean_size": 0.0, "mean_absolute_difference_in_changes_between_members_as_percent_of_their_mean_size": 3.5}, "PBEsol against r²SCAN": {"on_each_member's_sign": {"agree": 4, "disagree": 0}, "on_each_pair's_order": {"agree": 5, "disagree": 0, "too_close_to_tell": 1}, "mean_difference": -0.0875, "mean_absolute_difference_as_percent_of_the_mean_size": 0.0, "mean_absolute_difference_in_changes_between_members_as_percent_of_their_mean_size": 3.2}}}]}